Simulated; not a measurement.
{"formula": "MnCo4In", "space_group": "F-43m", "property": "electric field gradients and quadrupole couplings", "method": {"name": "r²SCAN", "program": "our DFT code", "known_error": "In our tests on 74 crystals, none a known magnet or with a U, 83 quadrupole couplings lay typically 10% from the measured ones, but small ones can be far off, and in four salts with nearly degenerate d orbitals Fe's Mössbauer splittings were mostly 1.6 to 3 times too large."}, "notes": ["The gradients are for atoms at rest. Vzz is the tensor's principal value of largest size. A coupling is the size of eQVzz/h, for the isotope's tabulated quadrupole moment Q (Stone, IAEA, INDC(NDS)-0833, 2021).", "Spin–orbit coupling is left out, which can move the gradients at and beside In. In our tests it moved some heavy elements' by next to nothing, and Bi's in Bi₂Se₃ by over half.", "The gradients are those of the magnetic state, whose order, uneven filling of the orbitals or slight distortion can give a site a gradient or an asymmetry that the structure's symmetry forbids. Where it makes a site's atoms differ, the largest is given. An NQR line leaves out the hyperfine field of that order, which would split it.", "The remaining notes are on the crystal's structure and ground state.", "r²SCAN puts the magnetic metals Cr, Fe and Co too low in energy beside many of their compounds, so one that has been made can seem unstable, most of all where that element is among its competing phases.", "r²SCAN can give a metal moments that are too large, or that the real one lacks, and can choose the wrong order."], "values": {"sites": {"Mn": {"Vzz_1e21_V_per_m2": 0.0}, "Co": {"Vzz_1e21_V_per_m2": -3.67, "asymmetry": 0.0, "Vzz_axis": "along ⟨111⟩", "isotope": "59Co", "quadrupole_coupling_size_MHz": 37.2, "highest_NQR_line_MHz": 7.98}, "In": {"Vzz_1e21_V_per_m2": 0.0}}}, "structure": {"cell": {"a": 6.779}, "sites": [["Mn", "4a", 0, 0, 0], ["Co", "16e", 0.6258, 0.6258, 0.6258], ["In", "4c", 0.25, 0.25, 0.25]], "relaxed_in": "r²SCAN", "starting_structure": "a calculated one from the Alexandria database"}, "ground_state": {"method": "r²SCAN", "program": "our DFT code", "energy_above_hull_meV_per_atom": 77, "magnetic_order": "ferromagnetic"}, "repeats": [{"of": "a calculation of field gradients", "report": ["Electric field gradients at Co, by VASP in r²SCAN, for the crystal at rest. Vzz is the tensor's principal value of largest size, in 10²¹ V/m², and η its asymmetry. C_Q is the size of eQVzz/h, for ⁵⁹Co, which has spin 7/2 and Q = +420 mb. Every atom is held where it was in our DFT code's calculation of the field gradients.", "Co: Vzz = −3.98 along ⟨111⟩ and η = 0, so ⁵⁹Co has C_Q = 40.5 MHz and its highest NQR line at 8.67 MHz.", "Among this site's atoms, Vzz lies along 4 different directions.", "Vzz at other sites: Mn 0 by symmetry, In 0 by symmetry.", "Spin–orbit coupling is left out, which can move the gradients at and beside In.", "In our tests in r²SCAN, gradients of over 10²¹ V/m² differed between the two codes by 2.5% in the median, and by 14% or more at one site in ten.", "The number of sites follows from the structure, which the repeat holds, so it isn't checked."]}], "notes_on_the_results": {"notes": ["Among the atoms of Co, Vzz lies along 4 different directions.", "By Löwdin's projections, Co's d orbitals hold 7.78 electrons, and dxy + dx²−y² − (dxz + dyz)/2 − dz² is +0.10, with z along the axis of Vzz. These counts move charge from anions to cations, so they compare only between sites with like neighbours, and to about 0.03 electron. A positive imbalance makes Vzz more positive, but uneven p orbitals, which aren't counted, often outweigh it."]}, "run_times": {"this_property": ["Our DFT code, r²SCAN single point with electric field gradients (6 atoms, 17×17×17 k-mesh, spin-polarised): 21 s on 16 vCPUs (AMD EPYC).", "Our DFT code, r²SCAN single point with electric field gradients (6 atoms, 13×13×13 k-mesh, spin-polarised): 48 s on 4 vCPUs (AMD EPYC).", "Our DFT code, r²SCAN single point (6 atoms, 11×11×11 k-mesh, spin-polarised): 52 s on 4 vCPUs (Intel Xeon).", "Together these used 12 vCPU-minutes."]}}